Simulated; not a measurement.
{"formula": "C7H11NOS", "space_group": "P-1", "property": "effective masses", "method": {"name": "r²SCAN+rVV10 without spin–orbit coupling or phonons, as the bare bands' conductivity masses, averaged over each edge's carriers at 300 K", "program": "The DFT code and BoltzTraP2 26.3.1"}, "notes": ["A carrier's mass is the harmonic mean over directions.", "The distance to the next band is the least at one k-point, among the states within 0.1 eV of the edge.", "Values are capped at 50 mₑ. A heavier mass is only rough, and the interpolation's noise can make it far too light.", "Coordinates of k are in the reciprocal axes of the conventional cell.", "The remaining notes are on the crystal's structure and ground state.", "In a crystal of molecules, the gap in r²SCAN+rVV10 was typically 35 to 45% narrower than by G₀W₀ in our tests."], "values": {"electron_mass_mₑ": 3.6, "electron_masses_by_direction_mₑ": {"at 16° from a": 1.8, "at 18° from the normal to the ac plane": 3.9, "at 5° from the normal to the ab plane": 23}, "electron_density_of_states_mass_mₑ": 3.7, "effective_density_of_conduction_states_at_300_K_per_cm3": 1.8e+20, "conduction_bottom_at": "zone-boundary point k = (0.5, −0.5, 0.5)", "distance_to_the_next_conduction_band_eV": 0.37, "hole_mass_mₑ": 6.3, "hole_masses_by_direction_mₑ": {"along a": 2.3, "at 11° from b": 30, "normal to the ab plane": "over 50"}, "hole_density_of_states_mass_mₑ": 7.6, "effective_density_of_valence_states_at_300_K_per_cm3": 5.3e+20, "valence_top_at": "zone-boundary point k = (0.5, −0.5, 0)", "distance_to_the_next_valence_band_eV": 0.33}, "structure": {"cell": {"a": 5.44, "b": 6.192, "c": 10.877, "alpha": 102.76, "beta": 90.19, "gamma": 100.42}, "sites": [["C", "2i", 0.0387, 0.3434, 0.1602], ["C", "2i", 0.0622, 0.0467, 0.8138], ["C", "2i", 0.1287, 0.2528, 0.3722], ["C", "2i", 0.1309, 0.1788, 0.2281], ["C", "2i", 0.1862, 0.1093, 0.6963], ["C", "2i", 0.1995, 0.7838, 0.9119], ["C", "2i", 0.4397, 0.2629, 0.7212], ["H", "2i", -0.0248, 0.1862, 0.8626], ["H", "2i", -0.002, 0.4921, 0.2261], ["H", "2i", 0.0563, 0.1872, 0.6509], ["H", "2i", 0.171, 0.4042, 0.0944], ["H", "2i", 0.1842, 0.4346, 0.4064], ["H", "2i", 0.2504, 0.1693, 0.4184], ["H", "2i", 0.319, 0.1554, 0.2006], ["H", "2i", 0.3904, 0.114, 0.9431], ["H", "2i", 0.422, 0.8199, 0.2443], ["H", "2i", 0.4276, 0.4144, 0.7931], ["H", "2i", 0.4941, 0.6877, 0.3648], ["O", "2i", 0.3357, 0.704, 0.9746], ["N", "2i", 0.2382, 0.9974, 0.8992], ["S", "2i", 0.1914, 0.8387, 0.5882]], "relaxed_in": "r²SCAN+rVV10", "starting_structure": "a measured one from the Crystallography Open Database"}, "ground_state": {"method": "r²SCAN+rVV10", "program": "dft", "energy_above_hull_meV_per_atom": 103, "magnetic_order": "none"}, "notes_on_the_results": {"notes": ["The valence band comes within 0.02 eV of its top at the zone-boundary point k = (0.5, −0.5, 0.5) too.", "Holes, whose edge lies at the zone-boundary point k = (0.5, −0.5, 0): 2.29 mₑ along a, 30.0 at 11° from b and 310 normal to the ab plane, with a harmonic mean of 6.33. Their band comes within 0.02 eV of that edge at the zone-boundary point k = (0.5, −0.5, 0.5), where the gap counts as direct. Their density-of-states mass, with all bands and valleys, is 7.60 mₑ. At the edge's own wavevector, the next band lies 0.34 eV lower. Among the states within 0.1 eV of the edge, that vertical distance falls to about 0.33 eV.", "The remaining notes are on the crystal's structure and ground state.", "Its volume ends 7% smaller than in the measured structure from which it began. The calculation leaves out thermal and zero-point expansion."], "on_the_method": {"known_error": "We have no test on crystals of molecules or on bands as narrow as its electrons' and holes', whose masses depend strongly on the functional, and whose real carriers often hop as small polarons."}}, "run_times": {"this_property": ["r²SCAN+rVV10 single point with band energies, 4 runs (42 atoms, 30 k-points): from 13 s (bands at 91 k-points) to 27 s (bands at 320 k-points) on 16 vCPUs (AMD EPYC), summing to 79 s.", "BoltzTraP2, band interpolation and Boltzmann transport (42 atoms, 4 bands, 349 irreducible k-points): 3 s on 4 vCPUs (AMD EPYC).", "Together these used 21 vCPU-minutes."]}}